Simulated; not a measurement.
{"formula": "Sc3Hf2Al3", "space_group": "Immm", "property": "plasma frequency and Fermi velocity", "method": {"name": "r²SCAN", "program": "The DFT code and BoltzTraP2 26.3.1", "known_error": "In our tests on 28 metals, its plasma frequencies missed the measured ones by 13% in the median and were mostly too high, most of all in the magnets Fe and FeSn, at 1.7 and 2.6 times the measured."}, "notes": ["BoltzTraP2 interpolated the bands from 627 irreducible k-points. The sums over the Fermi surface are at 300 K, without spin–orbit coupling. The plasma frequency is Drude's, unscreened. All electrons are taken to have one mean free path λ, which isn't calculated. Correlations that make electrons heavier are left out."], "structure": {"cell": {"a": 3.337, "b": 4.886, "c": 19.83}, "sites": [["Sc", "2a", 0, 0, 0], ["Sc", "4j", 0.5, 0, 0.3757], ["Hf", "4i", 0, 0, 0.2383], ["Al", "2c", 0.5, 0.5, 0], ["Al", "4j", 0.5, 0, 0.1202]], "relaxed_in": "r²SCAN", "starting_structure": "a calculated one from the Alexandria database"}, "values": {"plasma_frequency_eV": 3.1, "rms_fermi_velocity_1e5_m_per_s": 3.72, "resistivity_times_mean_free_path_1e-16_ohm_m2": 19.9, "lowest_plasma_frequency_eV": 1.2, "highest_plasma_frequency_eV": 3.81, "resistivity_times_mean_free_path_along_best_axis_1e-16_ohm_m2": 12.5, "resistivity_times_mean_free_path_along_worst_axis_1e-16_ohm_m2": 130}, "ground_state": {"method": "r²SCAN", "program": "dft", "energy_above_hull_meV_per_atom": 86, "magnetic_order": "none"}, "notes_on_the_results": {"notes": ["The plasma frequency is 3.81 eV along b, 3.59 along a and 1.20 along c, with a root mean square of 3.10. On their own k-mesh, these sums have 0.54 states per eV and atom at the Fermi level.", "The resistivity times λ is 12.5 × 10⁻¹⁶ Ω m² along b, 15.8 along a and 130 along c, with a harmonic mean of 19.9."]}, "run_times": {"this_property": ["r²SCAN single point with band energies (8 atoms, 336 k-points, bands at 98 k-points): 19 s on 4 vCPUs (AMD EPYC).", "r²SCAN single point with band energies, 4 runs (8 atoms, 336 k-points): from 9 s (bands at 320 k-points) to 22 s (bands at 229 k-points) on 16 vCPUs, summing to 56 s.", "BoltzTraP2, band interpolation and Boltzmann transport, 3 runs (8 atoms, 7 bands): from 3 s (229 irreducible k-points) to 5 s (627 irreducible k-points) on 4 vCPUs (AMD EPYC), summing to 13 s.", "Together these used 17 vCPU-minutes."]}}